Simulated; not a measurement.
{"formula": "KZr2Se6", "space_group": "Immm", "property": "orbital make-up of the electronic states", "method": {"name": "r²SCAN+rVV10, with Löwdin's projections of the states", "program": "our DFT code", "known_error": "In our tests on 61 crystals, our DFT code and VASP agreed within 0.05 eV on a centre and 1 point on a share nine times in ten, but another choice of orbitals often changes a share by 10 to 60% of itself, and typically moves a centre by 0.1 eV, or by 0.3 for an early metal's d and 0.7 for a metal's p."}, "notes": ["Our DFT code projects the states on free atoms' orbitals, made orthogonal by Löwdin's method, and our own script averages over energy, so counts and shares are approximate.", "A shell's centre is the mean energy of the middle 80% of its filled states, over all its element's atoms, and its marks are the means around their 10% and 90% points. Its count includes its share of the bonds, so a formally empty shell has one too.", "Energies are from the Fermi level, and states are counted down to −17 eV. A shell may have gaps between its marks, so its centre is a mean and needn't be a level. Weight in a distant band can pull a mark far out, and the centre too.", "Densities of states are of both spins, and are converged to about 5%, except beside narrow peaks and in dips. Those at the Fermi level are averaged over about 0.1 eV, so beside a steep edge they take in its tail.", "The empty d shell of K isn't projected on, though those of Ca, Sr and Ba are. So the other atoms' figures take in part of that weight, and can read up to about a fifth higher than they would beside one of those three.", "The rest of the states lies in shells that aren't named, such as most elements' outer s, or in no orbital, as between the atoms. Most metals' empty p shells aren't projected on, so their neighbours' counts and shares take in part of that weight.", "These states are calculated without spin–orbit coupling, which would split Se 4p."], "structure": {"cell": {"a": 3.777, "b": 5.336, "c": 22.134}, "sites": [["K", "2a", 0, 0, 0], ["Zr", "4i", 0, 0, 0.1811], ["Se", "4j", 0.5, 0, 0.2704], ["Se", "8l", 0, 0.2518, 0.3896]], "relaxed_in": "r²SCAN+rVV10", "starting_structure": "a calculated one, made by putting other elements into a structure from the Materials Project or the Crystallography Open Database and relaxing it with the learned potential PET-OMat"}, "values": {"filled_shells": {"K 3p": {"electrons_per_atom": 6.0, "centre_eV": -14.63, "lower_mark_eV": -15.0, "upper_mark_eV": -14.3}, "Zr 4d": {"electrons_per_atom": 2.7, "centre_eV": null, "lower_mark_eV": null, "upper_mark_eV": -1.7}, "Se 4p": {"electrons_per_atom": 4.5, "centre_eV": -3.32, "lower_mark_eV": -5.6, "upper_mark_eV": -1.5}}, "states_at_the_fermi_level_per_eV_per_atom": 0.074, "mean_states_per_eV_per_atom_in_ranges_from_the_fermi_level": {"−1.5 to 0 eV": 0.21, "−0.3 to 0 eV": 0.074, "0 to 0.3 eV": 0.1, "0 to 1.5 eV": 0.21}, "shares_at_the_fermi_level_percent": {"Se 4p": 77, "Zr 4d": 13, "the rest": 10}, "states_at_the_fermi_level_per_eV_per_atom_of_its_element": {"Zr 4d": 0.042, "Se 4p": 0.086}}, "ground_state": {"method": "r²SCAN+rVV10", "program": "our DFT code", "energy_above_hull_meV_per_atom": 0, "magnetic_order": "none"}, "notes_on_the_results": {"notes": ["Part of Zr 4d lies far down, among the s bands, which pull its lower mark down to −9.9 eV, and can pull its centre too, which comes out at −3.53 eV, so neither is given as a value.", "Within 1.5 eV of the Fermi level the density of states, per eV and atom and averaged over about 0.1 eV, is highest (0.62) at the lower end of that range. Within 1.5 eV of the Fermi level it is lowest (0.073) at −0.10 eV."]}, "run_times": {"this_property": ["Our DFT code, r²SCAN+rVV10 single point with density of states (9 atoms, 10×10×10 k-mesh, 18×18×18 k-mesh for the density of states): 98 s on 16 vCPUs (Intel Xeon)."]}}